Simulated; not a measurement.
{"material": "amorphous Si₃₁Te₅₁S₁₈", "family": "selector and phase-change alloys", "design": {"base": "Te", "second": "S", "second_percent": 18, "third": "Si", "third_percent": 31, "fourth": null, "fourth_percent": 0}, "nominal_atomic_percent": {"S": 18.0, "Si": 31.0, "Te": 51.0}, "method": "One cell of this glass, which learned potentials quenched from the melt and DFT then relaxed. One cell's values scatter about the glass's. The melts were cooled under a load, which was chosen to bring six trial glasses near their measured densities. So fast a quench leaves more disorder than a real glass has, and the composition may really crystallise or unmix. VASP then calculated the cells in r²SCAN+rVV10 at one k-point, without spin. A cell counts as relaxed if no force is over 0.15 eV/Å. A learned potential proposes how the ions follow a strain or a field, and directions in which it slides are pinned. That can leave one cell's modulus a fifth too high. The moduli are Voigt's averages, an upper bound. Neighbours are counted within 0.4 Å of the sum of their covalent radii but not across four-membered rings, and their means are over the atoms. The mean bond length averages each kind of bond's median. The formation energy is from the elements' crystals and molecules, whose runs had their own cutoff and k-meshes, with no correction. The electrons' responses are plain r²SCAN's. The spectrum is of independent electrons on a finer mesh, with the empty bands raised by HSE06's shift. Tauc's line is fitted where α is 100,000 to 400,000 per cm. The index is at 1550 nm, from that spectrum alone. The index leaves out the defects' absorption, below the Tauc gap or under 0.25 eV in r²SCAN. A nearly gapless cell's index can be a fifth from the others'.", "check_against_measurements": {"summary": "Against measurements on chalcogenide films and glasses, this method's mean error, and its root-mean-square error in a change, were: density 3% low and 4% (32 cases, and 1 with no value); Young's modulus 14% low and 20% (32 cases); index 7% high and 11% (18 cases); dielectric constant κ 4% high and 24% (8 cases, and 2 with no value); Tauc gap 22% low and 29% (27 cases). Over amorphous materials of all sorts, they were 1% high and 2% for 50 bond lengths, and 1% high and 13% for 53 coordination numbers. Between like materials the Tauc gap did no better than predicting no change. There were too few cases to judge dielectric constant κ. No formation energy or thermal conductivity was compared.", "properties": {"density": {"bar": "met", "least_change_taken_as_resolved": "10%"}, "Young's modulus": {"bar": "missed, with an error in a change of 20%, against a bar of 13% and 44% for predicting no change", "least_change_taken_as_resolved": "22%"}, "refractive index": {"bar": "missed, with an error in a change of 11%, against a bar of 3.5% and 22% for predicting no change", "least_change_taken_as_resolved": "13%"}, "mean bond length": {"bar": "missed, with an error in a change of 2.7% among films, against a bar of 2% and 22% for predicting no change", "least_change_taken_as_resolved": "4%"}, "mean coordination number": {"bar": "missed, with an error in a change of 13% (15% among films), against a bar of 10% and 69% for predicting no change", "least_change_taken_as_resolved": "17%"}}, "failed": {"Tauc gap, between like materials": "an error in a change of 29%, against a bar of 9% and 24% for predicting no change"}}, "atoms_in_the_cell": {"S": 18, "Si": 31, "Te": 51}, "density_g_per_cm3": 3.899, "youngs_modulus_gpa": 12.405, "mean_coordination": 2.62, "mean_bond_length_angstrom": 2.442, "formation_energy_ev_per_atom": -0.143, "bulk_modulus_gpa": 11.584, "shear_modulus_gpa": 4.694, "failures": [], "structure_from_the_learned_potential": {"cubic_cell_side_angstrom": 15.039, "positions_angstrom": {"S": [[14.571, 10.935, 13.648], [2.859, 7.956, 4.568], [12.751, 8.941, 0.796], [12.907, 1.674, 14.929], [3.203, 11.698, 14.56], [3.85, 8.595, 0.26], [0.227, 12.315, 9.684], [0.681, 2.838, 2.739], [13.812, 7.634, 12.088], [0.453, 6.009, 3.601], [9.834, 7.678, 6.017], [11.283, 10.662, 3.423], [12.908, 6.496, 6.798], [12.678, 12.563, 0.695], [2.246, 10.879, 6.144], [7.875, 2.751, 11.991], [13.89, 14.152, 12.66], [13.822, 11.384, 6.562]], "Si": [[14.992, 4.428, 13.454], [7.829, 6.934, 6.163], [3.965, 9.908, 13.602], [6.881, 7.493, 8.312], [6.708, 4.146, 13.175], [1.579, 4.229, 4.133], [9.394, 10.211, 0.207], [5.552, 0.203, 6.674], [10.848, 5.931, 6.738], [13.545, 8.11, 9.996], [0.668, 12.337, 6.141], [9.003, 14.372, 5.474], [2.649, 10.066, 4.22], [14.307, 10.775, 8.546], [10.888, 9.352, 1.778], [3.469, 13.71, 8.814], [4.264, 0.768, 9.69], [4.629, 7.656, 5.726], [9.612, 2.374, 13.19], [3.183, 10.415, 1.231], [14.973, 4.727, 1.992], [0.02, 0.513, 7.844], [12.916, 3.776, 14.412], [1.168, 13.508, 8.139], [12.753, 6.2, 8.928], [14.299, 12.936, 14.379], [0.107, 5.997, 11.713], [9.69, 12.112, 3.363], [1.736, 2.055, 7.375], [14.557, 0.742, 13.888], [12.673, 10.708, 14.63]], "Te": [[6.503, 1.339, 8.703], [11.042, 4.4, 12.844], [10.35, 5.479, 9.179], [4.839, 0.478, 1.22], [7.979, 8.108, 0.091], [0.565, 8.604, 8.619], [8.46, 8.998, 9.58], [6.474, 10.824, 10.393], [10.661, 10.684, 13.111], [0.922, 14.446, 0.458], [0.936, 10.206, 2.383], [12.532, 4.971, 1.538], [4.539, 5.176, 6.319], [10.621, 14.462, 3.537], [10.456, 4.012, 5.205], [9.567, 7.281, 2.299], [1.375, 5.606, 0.115], [8.885, 2.054, 0.593], [6.513, 5.273, 9.518], [8.215, 12.129, 1.3], [4.07, 4.338, 3.68], [4.692, 8.75, 7.985], [6.99, 0.644, 4.66], [4.636, 11.18, 3.141], [0.246, 13.671, 4.069], [13.268, 1.183, 9.317], [14.418, 4.536, 9.794], [5.273, 12.784, 7.271], [8.451, 14.004, 11.306], [6.888, 6.402, 12.083], [10.539, 0.085, 12.76], [3.345, 2.863, 0.53], [3.203, 0.73, 5.769], [2.594, 6.622, 11.619], [8.491, 11.899, 5.593], [6.445, 10.422, 13.141], [4.163, 0.151, 12.2], [3.727, 12.564, 11.097], [6.644, 8.176, 4.339], [6.535, 0.443, 14.22], [9.814, 13.212, 9.083], [0.694, 4.143, 6.447], [10.138, 0.399, 7.495], [7.705, 4.406, 5.807], [2.935, 2.89, 9.412], [2.527, 9.405, 11.574], [4.255, 3.355, 13.007], [13.739, 0.269, 5.712], [12.169, 10.177, 9.709], [0.762, 2.292, 12.396], [7.398, 4.377, 0.562]]}}, "structure_relaxed_by_dft": {"cubic_cell_side_angstrom": 15.02, "positions_angstrom": {"S": [[14.542, 10.88, 13.602], [2.844, 7.956, 4.582], [12.735, 8.888, 0.805], [13.005, 1.66, 14.991], [3.155, 11.63, 14.518], [3.815, 8.551, 0.294], [0.221, 12.372, 9.632], [0.678, 2.925, 2.756], [13.848, 7.615, 12.053], [0.385, 6.076, 3.609], [9.815, 7.708, 6.004], [11.259, 10.626, 3.397], [12.891, 6.565, 6.787], [12.642, 12.507, 0.652], [2.177, 10.837, 6.179], [7.903, 2.692, 11.996], [13.878, 14.125, 12.617], [13.745, 11.482, 6.547]], "Si": [[14.994, 4.419, 13.437], [7.814, 6.967, 6.146], [3.905, 9.82, 13.59], [6.868, 7.523, 8.296], [6.818, 4.178, 13.149], [1.5, 4.311, 4.19], [9.37, 10.156, 0.182], [5.533, 0.223, 6.675], [10.846, 5.963, 6.699], [13.517, 8.094, 9.976], [0.648, 12.349, 6.129], [9.01, 14.389, 5.534], [2.612, 10.062, 4.253], [14.248, 10.842, 8.513], [10.859, 9.315, 1.761], [3.427, 13.755, 8.746], [4.27, 0.783, 9.695], [4.616, 7.692, 5.73], [9.626, 2.277, 13.199], [3.141, 10.38, 1.225], [14.928, 4.792, 1.996], [15.016, 0.582, 7.816], [12.938, 3.728, 14.386], [1.152, 13.568, 8.079], [12.716, 6.198, 8.9], [14.261, 12.885, 14.318], [0.082, 5.926, 11.648], [9.671, 12.083, 3.37], [1.724, 2.132, 7.482], [14.57, 0.709, 13.856], [12.664, 10.645, 14.605]], "Te": [[6.543, 1.271, 8.732], [11.077, 4.266, 12.777], [10.311, 5.479, 9.116], [4.722, 0.372, 1.149], [7.896, 8.086, 0.128], [0.516, 8.655, 8.558], [8.399, 9.09, 9.559], [6.38, 10.87, 10.354], [10.647, 10.545, 13.066], [0.961, 14.34, 0.405], [0.903, 10.188, 2.408], [12.484, 4.93, 1.518], [4.534, 5.219, 6.351], [10.562, 14.437, 3.512], [10.452, 4.059, 5.145], [9.524, 7.259, 2.309], [1.323, 5.675, 0.108], [8.836, 1.987, 0.6], [6.55, 5.3, 9.514], [8.233, 12.1, 1.267], [4.0, 4.347, 3.755], [4.663, 8.77, 8.001], [6.959, 0.634, 4.662], [4.572, 11.198, 3.13], [0.387, 13.631, 4.009], [13.216, 1.008, 9.366], [14.229, 4.399, 9.823], [5.232, 12.775, 7.229], [8.437, 13.844, 11.348], [7.112, 6.426, 12.046], [10.476, 14.955, 12.857], [3.446, 2.886, 0.529], [3.159, 0.765, 5.851], [2.561, 6.586, 11.4], [8.528, 11.89, 5.623], [6.365, 10.334, 13.092], [4.142, 0.069, 12.185], [3.618, 12.567, 11.034], [6.62, 8.232, 4.328], [6.524, 0.328, 14.234], [9.877, 13.15, 9.108], [0.693, 4.24, 6.541], [10.376, 0.286, 7.499], [7.706, 4.433, 5.802], [3.035, 2.97, 9.458], [2.398, 9.318, 11.595], [4.367, 3.358, 13.02], [14.064, 0.588, 5.455], [12.167, 10.202, 9.752], [0.794, 2.28, 12.391], [7.487, 4.39, 0.57]]}}, "run_times": ["melt and quench on a learned NEP in LAMMPS, and an anneal on PET-MAD-S 1.6, 6 runs (100 atoms): 732 to 1,312 s each on 4 vCPUs (AMD EPYC, Intel Xeon).", "r²SCAN+rVV10 relaxation in VASP, 6 runs (100 atoms): 425 to 2,415 s each on 16 vCPUs (AMD EPYC, Intel Xeon).", "r²SCAN response to a field in VASP, 4 runs (100 atoms): 1,675 to 6,295 s each on 16 vCPUs (AMD EPYC, Intel Xeon).", "r²SCAN+rVV10 force constants in VASP, 3 runs (100 atoms): 537 to 1,111 s each on 16 vCPUs (AMD EPYC, Intel Xeon).", "r²SCAN+rVV10 elastic constants in VASP, 6 runs (100 atoms): 930 to 1,919 s each on 16 vCPUs (AMD EPYC, Intel Xeon).", "HSE06 levels in VASP, 4 runs (100 atoms): 191 to 255 s each on 16 vCPUs (AMD EPYC, Intel Xeon).", "r²SCAN optical spectrum in VASP, 4 runs (100 atoms): 567 to 924 s each on 16 vCPUs (AMD EPYC, Intel Xeon)."]}